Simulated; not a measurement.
{"film": "amorphous In–Ga–Zn oxide (In:Ga:Zn = 5:1:3)", "defect": "one added O", "series": "Added O atoms in amorphous In–Ga–Zn oxide (In:Ga:Zn = 5:1:3), from site to site", "method": "Plane-wave PAW DFT in our DFT code, at the one k-point (¼, ¼, ¼) and at the film's own fixed lattice. r²SCAN found the structures, with the middle of a smooth cutoff at 330 eV in the searches and then at 540 eV. HSE06, DD-PBE0 and HISS are single points at those structures, at 510 eV. DD-PBE0 has 1/ε∞ = 0.255 of exact exchange, by the film's calculated ε∞, and HISS is a double range-separated hybrid. An even number of electrons was relaxed without spin, and then tested for a lower magnetic state in r²SCAN, but in the hybrids only at a peroxide's saddles with a narrow gap. \"HSE06, relaxed\" is no single point, but has each structure converged again in HSE06. At each charge DFT relaxed starting structures about the site. Where a first round of those gave a form of the wanted sort, with an even number of electrons, a learned potential proposed more. The lowest form of that sort was taken, which needn't be the lowest in the cell. Where hops were searched, it then settled, step by step, into any lower minimum that it reaches with its charge kept, either over less than 0.2 eV or, if that minimum is no hop away, by a way no higher than its lowest hop. The film wasn't annealed about it. At −2 the added O is an oxide ion like the rest, and is taken to be the one that is left over when all O are matched to the perfect film's sites by the least movement. At 0 two O are bonded, as a peroxide. The first starts lay within about 3.5 Å of the chosen O, and were followed wherever they relaxed to. The charge −1, which has one hole within 4.2 Å of the added O, was searched from their forms. A single hole counts as trapped if two atoms have at least 0.45 of its spin in r²SCAN, by Hirshfeld's moments. r²SCAN tends to spread a hole, and to distort the film too little about it. It may find none where a hybrid would, and the hybrids' single points may bind one too weakly. That, or a missed form, would make the correlation energy U too low. So a hole was also relaxed in HSE06 directly, with the metals pushed back from one O near the defect, and the spin set there. It began from r²SCAN's lowest minimum, or from the form with no hole, and r²SCAN's starts may include its result. In \"HSE06, relaxed\", levels and comparisons between sites take the lower of the two forms, unless that hole went over 4.2 Å away. Where it's over 0.1 eV the lower, those comparisons leave out the other methods' values that involve this charge, as a film's means always do. They leave out those values in every method where HSE06's hole didn't stay at the defect, and r²SCAN's lies over 0.2 eV above one that spread or went elsewhere. A formation energy has the Fermi level at the same method's conduction edge, counts O from ½O₂ at rest, and has Kumagai and Oba's correction for a charge's images. A level (q/q′) is the Fermi level at which those charges' lowest forms tie. Unless they say otherwise, levels are counted from the same method's conduction edge in the perfect cell, with its atoms at rest, so a positive one is in the band. The valence edge is that cell's highest filled level, and a level under it means that the holes would rather be in the band. Two charges' forms may lie at different places, and what is calculated from both then includes the energy of that move. The edges are from a 2×2×2 mesh through Γ. Electrons that spread over more than a quarter of the atoms are the band's, and give no value. Atoms' charges and spins, lengths and harmonic wavenumbers are r²SCAN's, the last with all but the defect's own atoms held. A free energy adds the ideal gases, those atoms' modes and an O₂'s spin states, less the chosen O's three modes for each O of the film that those atoms include or replace, and no other change in the film's vibrations or edges. To see whether the glass itself had relaxed, each of r²SCAN's forms was undone and relaxed, which can miss a gain. A form one hop away wasn't, and may include one. It's the end of a hop that was recorded, and others may end lower. In, Ga and Zn count as bonded to O, F or N within 2.65, 2.35 and 2.5 Å, and to Cl within 0.35 more. Two anions are bonded within 2.1 Å, or 2.3 with Cl. A metal's count of O leaves out an added O₂. Its bond to O is broken or made if it passes that length by 0.15 Å on both sides. Coordinates are in Å from the middle of the defect's anions, or from the O that has most of a lone hole, as are a form's distances to the chosen site and to other forms. The film's change leaves out any atom that is added or taken out, with its bonds.", "film's_making": "The film is modelled by 6 cubic, periodic and stoichiometric cells of 168 atoms, with no surface and no hydrogen of their own. A learned potential cooled each from a melt, at 10 K/ps from 1,900 to 700 K, at no pressure. 2 more of this film's cells were dropped for beginning to crystallise. r²SCAN relaxed the cells to zero pressure, though a cube keeps a shear stress of about 1 GPa, and aged them: it put a vacancy (neutral, and +2) or a proton at each O, or a hydride beside each metal atom, relaxed, undid that and relaxed again, and kept any form that was over 0.04 eV lower with no O–O or metal–metal bond. A wider search can still find lower ones. A sputtered or ALD film isn't made so, and its structure may differ.", "known_errors": "At 30 sites of ten such defects in three compositions, r²SCAN's search was repeated with up to twice the starts and other random shakes. Of their 55 forms, 51 kept their energy within 0.05 eV. The other four differed by 0.3 to 0.5 eV (20 to 35% of r²SCAN's mean gap), two each way, so a search can miss a lower form. In cells four times as large, relaxed again in r²SCAN at the lower cutoff and with no new search, 55 formation energies moved by 0.13 eV, and 39 levels by 0.12 (root mean squares; both about 9% of that gap). Those of charged added O, of two holes and of two trapped electrons moved by up to 0.5. At the same structures, 16 r²SCAN levels differed in VASP by 0.04 eV, and 47 formation energies by 0.08 (root mean squares; 3 and 6% of that gap). From each method's conduction edge, 27 two-electron levels of added O, and of N, F or Cl in an O's place, lay on average 0.60 eV higher in r²SCAN than in the RPA with G₀W₀'s edge, and 0.42 higher in HSE06 (20 and 14% of G₀W₀'s gap). DD-PBE0's and HISS's differed from the RPA's by 2 and 4% of it (root mean squares).", "lab_check": "No energy or level of this defect in an amorphous film was compared with a measurement, so those and their trends with composition are unchecked. We found no sound measured energy of a peroxide of In, Ga or Zn. In crystals, the enthalpies of making Li₂O₂, SrO₂ and BaO₂ from their metals' oxides and O₂ were compared with measured ones, at 298 K and with r²SCAN's harmonic modes. HSE06's were too high by 0.29 eV for each added O (a root mean square; 49% of their size), which misses our bar of 0.2 eV, DD-PBE0's by 49%, HISS's by 41% and r²SCAN's by 27%. HSE06's changes between metals were off by 17% of the measured changes, within our bar of 50%. HSE06's gap of amorphous InGaZnO₄ is 21% under measured ones, and DD-PBE0's and HISS's are 8 to 9% over.", "cell": {"atoms": "In40 Ga8 Zn24 O96", "side_Å": 13.02, "film's_density_g/cm³": 6.31}, "site": "cell 4, site 84, an O that was chosen at random, apart from its cell's others, though its defect then led to a lower form of the cell", "cell's_gap_eV": {"r²SCAN": 1.1, "HSE06": 2.14, "DD-PBE0": 2.88, "HISS": 3.05, "HSE06, relaxed": 2.23}, "calculated_static_permittivity_in_the_correction": 14.3, "charges": [{"charge": "0", "starting_structures": "48", "it_is": "a peroxide ion", "bonds": ["O–O at 1.499 Å"], "its_anions": [{"atom": "O", "its_metals_(and_how_many_O_each_has)": "Ga at 2.03 Å (4 O), Zn at 2.14 Å (4 O), In at 2.37 Å (6 O)", "Bader_charge_e": -0.74}, {"atom": "O", "its_metals_(and_how_many_O_each_has)": "Zn at 2.13 Å (4 O), Zn at 2.21 Å (5 O), In at 2.31 Å (6 O)", "Bader_charge_e": -0.71}], "from_the_chosen_site_Å": 0.86, "film's_change": {"furthest_move": "O by 1.32 Å", "move_over_0.5_Å": "1 O and 1 Zn", "bonds_broken": "1 In–O", "bonds_made": "1 Zn–O"}, "atoms_within_3.5_Å_xyz": "O -0.55 0.18 -0.47; O 0.55 -0.18 0.47; Zn -1.99 0.31 1.11; Ga -0.30 -0.75 -2.26; Zn 0.71 1.36 1.94; In 0.29 2.18 -1.44; Zn 0.19 -1.38 2.29; In 2.61 -0.27 -0.58; O 1.41 -1.33 -2.09; O 0.79 2.84 0.59; O -1.78 -1.62 1.83; O -1.18 1.87 2.09; O 2.27 1.66 -1.43; O -0.11 0.90 -3.17; O 1.48 -0.01 3.03", "its_own_atoms'_wavenumbers_cm⁻¹": [826, 449, 372, 337, 275, 247], "formation_energy_eV": {"r²SCAN": 0.46, "HSE06": 0.65, "DD-PBE0": 0.64, "HISS": 0.61, "HSE06, relaxed": 0.64}, "to_add_for_a_free_energy_eV": {"against": "0.2 bar of O₂"}}, {"charge": "−1", "starting_structures": "9, of which 7 spread the hole over many atoms and 1 trapped their charge on other atoms", "its_anions": [{"atom": "O", "its_metals_(and_how_many_O_each_has)": "Zn at 1.94 Å (4 O), Zn at 1.95 Å (4 O), Zn at 2.11 Å (5 O), Zn at 2.12 Å (5 O)", "Bader_charge_e": -1.21, "spin": 0.13}], "atoms_with_at_least_0.1_of_the_hole's_spin": [{"atom": "O", "its_metals_(and_how_many_O_each_has)": "Zn at 2.00 Å (4 O), Zn at 2.01 Å (5 O), In at 2.20 Å (6 O)", "Bader_charge_e": -0.96, "spin": 0.57, "is_the_defect's_own_atom": false}, {"atom": "O", "its_metals_(and_how_many_O_each_has)": "Ga at 1.88 Å (4 O), Zn at 1.95 Å (4 O), In at 2.16 Å (6 O)", "Bader_charge_e": -1.17, "spin": 0.24, "from_the_first_Å": 2.34, "is_the_defect's_own_atom": false}, {"atom": "O", "its_metals_(and_how_many_O_each_has)": "Zn at 1.94 Å (4 O), Zn at 1.95 Å (4 O), Zn at 2.11 Å (5 O), Zn at 2.12 Å (5 O)", "Bader_charge_e": -1.21, "spin": 0.13, "from_the_first_Å": 2.57, "is_the_defect's_own_atom": true}], "from_the_chosen_site_Å": 4.24, "film's_change": {"furthest_move": "O by 1.29 Å", "move_over_0.5_Å": "1 O and 1 Zn", "bonds_broken": "1 Zn–O"}, "atoms_within_3.5_Å_xyz": "O 0.00 0.00 0.00; Zn 1.90 -0.05 -0.38; Zn -0.80 1.31 -1.20; Zn -0.80 -0.65 1.84; Zn -1.32 -1.41 -0.86; O -0.79 -0.27 -2.43; O -2.47 -0.38 0.77; O 0.42 0.71 2.86; O 2.01 0.79 -2.16; O 2.81 0.96 1.02; O 2.60 -1.90 -0.30; O -0.08 -2.57 1.97; O -0.53 -3.12 -1.02; O -2.70 1.80 -1.08", "formation_energy_eV": {"r²SCAN": 0.07, "HSE06": 0.31, "DD-PBE0": -0.02, "HISS": -0.15, "HSE06, relaxed": 0.26}, "of_which_the_images'_correction_in_r²SCAN_eV": 0.1, "the_hole_as_it_relaxed_in_HSE06_directly,_with_that_method's_lengths_and_spins": {"its_anions": [{"atom": "O", "its_metals_(and_how_many_O_each_has)": "Zn at 1.94 Å (4 O), Zn at 1.95 Å (4 O), Zn at 2.08 Å (5 O), Zn at 2.11 Å (5 O)", "spin": 0.08}], "atoms_with_at_least_0.1_of_the_hole's_spin": [{"atom": "O", "its_metals_(and_how_many_O_each_has)": "Zn at 2.02 Å (4 O), Zn at 2.04 Å (5 O), In at 2.20 Å (6 O)", "spin": 0.65, "is_the_defect's_own_atom": false}, {"atom": "O", "its_metals_(and_how_many_O_each_has)": "Ga at 1.88 Å (4 O), Zn at 1.96 Å (4 O), In at 2.15 Å (6 O)", "spin": 0.25, "from_the_first_Å": 2.26, "is_the_defect's_own_atom": false}], "from_the_chosen_site_Å": 4.21, "from_the_other_charges'_forms_Å": {"0": 3.5, "−2": 5.6}, "film's_change": {"furthest_move": "O by 1.33 Å", "move_over_0.5_Å": "1 O and 1 Zn", "bonds_broken": "1 Zn–O"}, "formation_energy_eV": {"HSE06, relaxed": 0.26}}}, {"charge": "−2", "starting_structures": "39", "it_is": "an oxide ion", "its_anions": [{"atom": "O", "its_metals_(and_how_many_O_each_has)": "Ga at 1.91 Å (4 O), Zn at 1.99 Å (5 O), Zn at 2.08 Å (4 O), In at 2.30 Å (6 O)", "Bader_charge_e": -1.28}], "from_the_chosen_site_Å": 1.42, "film's_change": {"furthest_move": "O by 1.39 Å", "move_over_0.5_Å": "3 O and 2 Zn", "bonds_broken": "2 In–O, 1 Ga–O and 2 Zn–O", "bonds_made": "2 In–O and 4 Zn–O"}, "atoms_within_3.5_Å_xyz": "O 0.00 0.00 0.00; Ga 1.10 -1.20 -1.00; Zn -0.28 -0.56 1.89; Zn -1.66 0.15 -1.25; In 1.69 1.57 0.04; O 1.62 0.33 -1.99; O 1.87 -0.61 1.93; O -0.07 -2.52 -1.36; O -0.06 2.80 0.68; O -1.97 0.61 2.22; O -1.79 -2.21 1.30; O -2.52 1.85 -0.75; O -1.03 0.22 -3.09; Zn -1.85 -2.77 -0.54; O 2.80 -1.80 -0.60; Zn 0.36 1.56 -3.01; In -2.03 2.51 1.29", "its_own_atoms'_wavenumbers_cm⁻¹": [548, 429, 356], "formation_energy_eV": {"r²SCAN": -0.54, "HSE06": -0.62, "DD-PBE0": -1.27, "HISS": -1.43, "HSE06, relaxed": -0.69}, "of_which_the_images'_correction_in_r²SCAN_eV": 0.34, "to_add_for_a_free_energy_eV": {"against": "0.2 bar of O₂", "100 °C": 0.39}}], "between_the_charges'_forms_in_r²SCAN_Å": {"0 and −1": 3.5, "0 and −2": 2.2, "−1 and −2": 5.6}, "levels_from_the_conduction_edge_eV": {"(0/−2)": {"r²SCAN": -0.5, "HSE06": -0.64, "DD-PBE0": -0.96, "HISS": -1.02, "HSE06, relaxed": -0.66}, "(0/−1)": {"r²SCAN": -0.39, "HSE06": -0.34, "DD-PBE0": -0.66, "HISS": -0.76, "HSE06, relaxed": -0.38}, "(−1/−2)": {"r²SCAN": -0.61, "HSE06": -0.93, "DD-PBE0": -1.25, "HISS": -1.28, "HSE06, relaxed": -0.95}}, "those_levels_over_the_valence_edge_eV": {"(0/−2)": {"r²SCAN": 0.6, "HSE06": 1.5, "DD-PBE0": 1.92, "HISS": 2.03, "HSE06, relaxed": 1.57}, "(0/−1)": {"r²SCAN": 0.71, "HSE06": 1.8, "DD-PBE0": 2.22, "HISS": 2.29, "HSE06, relaxed": 1.85}, "(−1/−2)": {"r²SCAN": 0.49, "HSE06": 1.21, "DD-PBE0": 1.63, "HISS": 1.77, "HSE06, relaxed": 1.28}}, "correlation_energy_U,_the_second_electron's_level_less_the_first's_eV": {"r²SCAN": -0.22, "HSE06": -0.59, "DD-PBE0": -0.59, "HISS": -0.52, "HSE06, relaxed": -0.57}, "stablest_of_these_charges_at_the_conduction_edge,_before_any_hop": {"r²SCAN": "−2", "HSE06": "−2", "DD-PBE0": "−2", "HISS": "−2", "HSE06, relaxed": "−2"}, "those_methods_agree_on_it": true, "notes": ["Adding this defect and undoing it lowered the cell by 0.54 eV in r²SCAN, so the search began again from the lower cell, in which the chosen O may have moved, and all values are counted from that."], "note_on_the_runs": "A run of rough relaxations has up to four, with the time of all and the steps of the longest.", "run_times": ["rough r²SCAN relaxations of a search, in our DFT code, 94 runs (168 to 169 atoms): 115 to 1,602 s each on 4 vCPUs (AMD EPYC, Intel Xeon).", "relaxations with a learned potential, and not DFT, 6 runs (169 atoms): 5 to 7 s each on one shared H100.", "r²SCAN relaxation and single point, in our DFT code, 5 runs (168 to 169 atoms): 207 to 516 s each on 8 vCPUs (AMD EPYC, Intel Xeon).", "single points in HSE06, DD-PBE0, HISS, with the search for lower states, in our DFT code, 4 runs (168 to 169 atoms): 42 to 101 s each on one H100.", "HSE06 relaxation and single point, in our DFT code, 5 runs (168 to 169 atoms): 23 to 66 s each on one H100.", "r²SCAN force constants by finite differences, in our DFT code, 3 runs (168 to 169 atoms): 383 to 755 s each on 8 vCPUs (AMD EPYC, Intel Xeon).", "the molecule O₂ in each method, in our DFT code (2 atoms): 43 s on one H200.", "rough r²SCAN relaxations of a search, in our DFT code (168 atoms): 12 s on one H200.", "single points in r²SCAN, HSE06, DD-PBE0, HISS, with the search for lower states, in our DFT code (168 atoms): 138 s on one H100.", "single points in HSE06, with the search for lower states, in our DFT code (168 atoms): 40 s on one H100.", "r²SCAN relaxation and single point, in our DFT code (168 atoms): 15 s on one H200."]}